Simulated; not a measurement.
{"formula": "Sb8Se3", "space_group": "R-3m", "property": "Mössbauer parameters", "of": {"nucleus": "121Sb"}, "method": {"name": "r²SCAN+rVV10", "program": "dft", "known_error": "These runs use's own PAW data, which differ from the ground state's."}, "notes": ["The parameters are for atoms at rest. Velocities are for the γ ray of 37.13 keV. The coupling is eQVzz, for the ground level's tabulated quadrupole moment Q of −543 mb (Stone, IAEA, INDC(NDS)-0833, 2021). A site's number counts its element's sites in the structure's order.", "Spin–orbit coupling is left out, which can move the gradients at and beside Sb. In our tests it moved some heavy elements' by next to nothing, and Bi's in Bi₂Se₃ by over half."], "caution": "Some of these results are doubtful; see the notes after them.", "structure": {"cell": {"a": 4.208, "c": 62.908}, "sites": [["Sb", "6c", 0, 0, 0.0906], ["Sb", "6c", 0, 0, 0.179], ["Sb", "6c", 0, 0, 0.3614], ["Sb", "6c", 0, 0, 0.4488], ["Se", "3a", 0, 0, 0], ["Se", "6c", 0, 0, 0.2819]], "relaxed_in": "r²SCAN+rVV10", "starting_structure": "a calculated one from the Alexandria database"}, "values": {"sites": {"Sb1": {"isomer_shift_mm_per_s": -3.23, "quadrupole_coupling_mm_per_s": 2.2, "Vzz_1e21_V_per_m2": -5.01, "asymmetry": 0, "Vzz_axis": "along c"}, "Sb2": {"isomer_shift_mm_per_s": -2.59, "quadrupole_coupling_mm_per_s": 2.16, "Vzz_1e21_V_per_m2": -4.93, "asymmetry": 0, "Vzz_axis": "along c"}, "Sb3": {"isomer_shift_mm_per_s": -7.01, "quadrupole_coupling_mm_per_s": 2.21, "Vzz_1e21_V_per_m2": -5.04, "asymmetry": 0, "Vzz_axis": "along c"}, "Sb4": {"isomer_shift_mm_per_s": -2.34, "quadrupole_coupling_mm_per_s": 1.89, "Vzz_1e21_V_per_m2": -4.31, "asymmetry": 0, "Vzz_axis": "along c"}}, "mean_isomer_shift_mm_per_s": -3.79}, "ground_state": {"method": "r²SCAN+rVV10", "program": "dft", "energy_above_hull_meV_per_atom": 19, "magnetic_order": "none"}, "notes_on_the_results": {"notes": ["At Sb3, a coarser mesh of k-points changes the quadrupole coupling by 0.14 mm/s.", "By Löwdin's projections in the DFT code, Sb1's valence shell holds 1.82 s and 3.10 p electrons, of which the p orbital along the axis of Vzz holds 1.10 electrons, and the two across it 1.00 each on average; Sb2's valence shell holds 1.78 s and 3.17 p electrons, of which the p orbital along the axis of Vzz holds 1.11 electrons, and the two across it 1.03 each on average; Sb3's valence shell holds 1.93 s and 2.53 p electrons, of which the p orbital along the axis of Vzz holds 0.87 electrons, and the two across it 0.83 each on average. These counts move charge from anions to cations, so they compare only between sites with like neighbours, and to about 0.03 electron. In our tests an imbalance of under 0.2 electron followed the gradient poorly. In a few test crystals an s electron was worth about −19 mm/s of shift, and a p electron +1.", "The isomer shift is against InSb, from the density at the nucleus by a straight line that is fitted to the measured shifts of 16 sites. How well it ranks similar crystals hasn't been tested.", "The remaining notes are on the crystal's structure and ground state.", "The ground state's bands, in r²SCAN+rVV10, touch or overlap only slightly, and that functional can close a real gap."]}, "run_times": {"this_property": ["r²SCAN+rVV10 single point with electric field gradients (11 atoms, 625 k-points): 2.0 min on 4 vCPUs (Intel Xeon).", "r²SCAN+rVV10 single point with electric field gradients on a coarser k-mesh as a check (11 atoms, 361 k-points): 66 s on 4 vCPUs (Intel Xeon).", "r²SCAN+rVV10 single point (11 atoms, 169 k-points): 33 s on 4 vCPUs (AMD EPYC).", "Together these used 14 vCPU-minutes."]}}